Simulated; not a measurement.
{"fragment": "CHCCCHCHC", "formula": "C6H3", "covered_by": "O*, 6 in the cell, or 5.5 a nm²", "face": "Ir(211)", "about": "Part of a network of reactions for the thermal atomic layer deposition of Ir on itself. The slab was cut from the crystal at rev-vdW-DF2's lattice (a = 3.859 Å), and is 8.5 Å thick, with its lowest 50% of atoms held. It has (111) terraces three atoms wide, between (100) steps. In rev-vdW-DF2's tests of this slab with Cl, CO and an adatom, a finer k-mesh than the energies' moved an energy of adsorption by up to 0.008 eV (0.4%), a wider cell (where the site was the same) by 0.009 eV (0.5%), and more held layers by 0.02 eV (1.2%), where the percentages are of those energies' mean size.", "method": "Plane-wave PAW DFT in our DFT code. rev-vdW-DF2 made the structures and vibrations, from starts that learned potentials proposed, and r²SCAN+rVV10, optB88-vdW and RPBE are single points on those structures. optB88-vdW is close kin to rev-vdW-DF2, so their agreement shows little. RPBE has no dispersion, so it binds large fragments too weakly, to the slab and to each other. A star marks what is adsorbed. Energies are electronic, with no zero-point energy unless they say so. PET-MAD ran with D3 dispersion. The slab is Ir72, with its lowest 36 atoms held, in a cell of 1.09 nm² by 25 Å, with a dipole correction. Its k-mesh is 2×2 shifted for structures and 3×3 shifted for energies, which are extrapolated from a Gaussian smearing of 0.2 eV. Each energy had a search for lower electronic states. rev-vdW-DF2's also tested for a magnet, and the other methods have spin only where it found one. In a bond or a structure the slab's atoms are marked (s) and the layer's (l), and z is from the slab's highest atom under the layer alone. Atoms count as bonded within 1.22 times the sum of their covalent radii plus 0.1 Å, and hollows of different stacking aren't told apart. Wavenumbers are with the slab held still, so by the reduced mass the stretch of a bond to one of its atoms is too low, by up to about half where that atom is much the lighter. The layer is held still too, so the stretch of a heavy atom's bond to one of its light atoms can be several times too low. The layer's copies are spectators, and whatever the equation names is added to them. Every structure has that same count, which stay whole on the slab but are arranged anew, and its energy is taken against the layer alone, as its own search arranged it, which needn't be the lowest way. What is added can squeeze the spectators into the rest of a small cell, which can cost more than on a wide face at this coverage. Only a metal atom that is added, bare or in a complex, may bond to spectators, and not if one of its ligands is their like. Any other bond to one counts as another species, and so as another step. Whether such a layer would form, or last at a process's temperature, isn't tested here.", "the_layer_alone_in_rev-vdW-DF2": {"copies_by_their_bonds": {"O to 2 Ir": 4, "O to 3 Ir": 2}}, "known_errors": ["Against 9 binding energies of H, O and small molecules on Ru, Rh and Ir, derived from measurements, the mean absolute error was 0.33 eV (29% of the mean size) in rev-vdW-DF2, 0.49 (43%) in r²SCAN+rVV10, 0.33 (29%) in optB88-vdW and 0.29 (25%) in RPBE. In rev-vdW-DF2, all of them were too strong. RPBE's error is mostly that of NH₃ and two alkanes, which it binds too weakly or not at all. In rev-vdW-DF2, 7 differences between them of over 0.2 eV (0.61 on average) were 25% off, and 100% had the right sign. So rev-vdW-DF2 missed our pass mark (0.2 eV and 25%, with differences under 50% off and 85% right in sign). Trends between faces are barely tested. No measured case had a halogen, a precursor or a large ligand, or was on Mo or a compound.", "That check is of clean faces. Among spectators only two values were checked, water's binding among O on Ru and CO's barrier to burning among O on Rh (with 0.44 of a layer, against the measured 0.5), and the mean absolute error was 0.18 eV (20% of the mean size) in rev-vdW-DF2, 0.33 (37%) in r²SCAN+rVV10, 0.18 (21%) in optB88-vdW and 0.27 (30%) in RPBE. These are too few for a pass.", "A lower arrangement may exist. A fragment that is no step's reactant has seldom had such a start.", "Of 161 random states and tops on covered faces, a search twice as long from another seed found one lower by over 0.1 eV for 29 (18%), by 1.12 eV at most, and only a higher one for 25. It found one for 1 of the 2 that had none.", "In 14 random cases with no spin in the narrower cells, VASP's r²SCAN+rVV10 gave the saddles' heights over their two ends within 0.008 eV of this program's on average (1.0% of their mean size), and 0.04 eV at worst."], "search": "The learned potential PET-MAD relaxed 68 starts, and then 48 changes to the lowest. Some were set aside, as it bonded to a spectator (14 starts); it broke up (2 starts); a spectator rose out of contact with the slab (2 starts). Another learned potential relaxed the lowest again. DFT relaxed 5 of the proposed structures.", "reaction": "6 CH4(g) → CHCCCHCHC* + 10.5 H2(g)", "its_energy_eV": {"covered": {"rev-vdW-DF2": 6.93, "r²SCAN+rVV10": 7.65, "optB88-vdW": 7.09, "RPBE": 9.03, "range": "2.10 eV, 27% of their mean size (0.72 eV without RPBE)", "signs": "agree"}, "clean": {"rev-vdW-DF2": 5.68, "r²SCAN+rVV10": 6.24, "optB88-vdW": 5.87, "RPBE": 7.71}}, "rise_from_the_clean_face_eV": {"rev-vdW-DF2": 1.26, "r²SCAN+rVV10": 1.41, "optB88-vdW": 1.22, "RPBE": 1.32, "range": "0.19 eV, 15% of their mean size (0.19 eV without RPBE)", "signs": "agree"}, "in_rev-vdW-DF2": {"bonded": "C to 3 Ir; C to 2 Ir (×3)", "bonded_on_the_clean_face": "C to 3 Ir; C to 1 Ir; C to 2 Ir (×2)", "bonds_to_the_slab_Å": {"C1–Ir(s)": [1.95, 2.05, 2.11], "C6–Ir(s)": [2.09, 2.32], "C7–Ir(s)": [2.04, 2.3], "C8–Ir(s)": [2.05, 2.11]}, "own_bonds_Å": {"C1–C2": 1.44, "C2–H3": 1.09, "C2–C4": 1.36, "C4–H5": 1.09, "C4–C6": 1.44, "C6–C7": 1.41, "C7–C8": 1.45, "C8–H9": 1.1}, "bader_charge_e": -0.58, "bader_charges_e": {"C1": -0.36, "C2": 0.04, "H3": 0.09, "C4": 0.03, "H5": 0.07, "C6": -0.17, "C7": -0.19, "C8": -0.17, "H9": 0.08}, "work_function_eV": {"the_layer_alone": 6.39, "with_it": 5.6}, "wavenumbers_cm-1": "127 227 246 306 358 400 405 419 485 525 585 709 731 763 834 895 960 1088 1115 1128 1140 1315 1414 1473 2985 3083 3108", "to_the_nearest_spectators_Å": ["C8–O(l) 2.90", "C8–O(l) 2.96", "C1–O(l) 3.02"], "structure_Å": "C1 0.00 0.00 0.95; C2 -0.63 -0.18 2.24; H3 -0.12 0.10 3.16; C4 -1.92 -0.60 2.14; H5 -2.59 -0.71 3.00; C6 -2.36 -0.86 0.80; C7 -3.64 -1.22 0.33; C8 -4.84 -1.70 0.98; H9 -4.88 -1.65 2.08; Ir(s) -0.88 -1.01 -0.68; Ir(s) -0.46 1.71 -0.07; Ir(s) 1.69 -0.13 -0.01; Ir(s) -3.03 0.70 -0.79; Ir(s) -3.34 -1.88 -1.58; Ir(s) -4.71 -3.56 0.01; Ir(s) -6.65 -1.76 0.04; O(l) -3.34 -4.16 1.29; O(l) -7.53 -0.51 1.28; O(l) -1.32 2.68 1.36"}, "run_times": ["a search for a fragment's layers with the learned potential PET-MAD (94 atoms): 4,144 s on 16 vCPUs (AMD EPYC).", "anneals by molecular dynamics, and relaxations with a learned potential, and not DFT (78 atoms): 86 s on one shared H100.", "relaxations with a learned potential, and not DFT, 2 runs (78 to 87 atoms): 1 s each on one shared H100.", "rev-vdW-DF2 relaxation of a slab in our DFT code, 10 runs (78 to 87 atoms): 64 to 470 s each on 16 vCPUs (AMD EPYC, Intel Xeon).", "rev-vdW-DF2 single point on a slab in our DFT code, with a search for lower electronic states, 3 runs (78 to 87 atoms): 34 to 798 s each on 16 vCPUs (AMD EPYC, Intel Xeon).", "a search for a fragment's poses with the learned potential PET-MAD (81 atoms): 569 s on 16 vCPUs (AMD EPYC).", "a search for a fragment's poses among spectators with the learned potential PET-MAD (87 atoms): 646 s on 16 vCPUs (Intel Xeon).", "r²SCAN+rVV10 single point on a slab in our DFT code, with a search for lower electronic states, 2 runs (78 to 87 atoms): 156 to 233 s each on 16 vCPUs (AMD EPYC).", "optB88-vdW single point on a slab in our DFT code, with a search for lower electronic states, 2 runs (78 to 87 atoms): 65 to 195 s each on 16 vCPUs (AMD EPYC, Intel Xeon).", "RPBE single point on a slab in our DFT code, with a search for lower electronic states, 2 runs (78 to 87 atoms): 61 to 211 s each on 16 vCPUs (AMD EPYC, Intel Xeon).", "rev-vdW-DF2 force constants of an adsorbate by finite differences in our DFT code, 2 runs (87 atoms): 608 to 636 s each on 16 vCPUs (AMD EPYC)."]}